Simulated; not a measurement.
{"formula": "Ti6FeSi2", "space_group": "P-62m", "property": "orbital make-up of the electronic states", "method": {"name": "r²SCAN, with Löwdin's projections of the states", "program": "our DFT code", "known_error": "In our tests on 61 crystals, our DFT code and VASP agreed within 0.05 eV on a centre and 1 point on a share nine times in ten, but another choice of orbitals often changes a share by 10 to 60% of itself, and typically moves a centre by 0.1 eV, or by 0.3 for an early metal's d and 0.7 for a metal's p."}, "notes": ["Our DFT code projects the states on free atoms' orbitals, made orthogonal by Löwdin's method, and our own script averages over energy, so counts and shares are approximate.", "A shell's centre is the mean energy of the middle 80% of its filled states, over all its element's atoms, and its marks are the means around their 10% and 90% points. Its count includes its share of the bonds, so a formally empty shell has one too.", "Energies are from the Fermi level, and states are counted down to −12 eV, or −17 for Ti 3d and Si 3p. A shell may have gaps between its marks, so its centre is a mean and needn't be a level. Weight in a distant band can pull a mark far out, and the centre too.", "Densities of states are of both spins, and are converged to about 5%, except beside narrow peaks and in dips. Those at the Fermi level are averaged over about 0.1 eV, so beside a steep edge they take in its tail.", "The rest of the states lies in shells that aren't named, such as most elements' outer s, or in no orbital, as between the atoms. Most metals' empty p shells aren't projected on, so their neighbours' counts and shares take in part of that weight.", "The remaining notes are on the crystal's structure and ground state.", "r²SCAN puts the magnetic metals Cr, Fe and Co too low in energy beside many of their compounds, so one that has been made can seem unstable, most of all where that element is among its competing phases."], "caution": "The crystal's structure or ground state is in some doubt; see the notes after the results.", "structure": {"cell": {"a": 7.161, "c": 3.072}, "sites": [["Ti", "3f", 0.4031, 0, 0], ["Ti", "3g", 0.7457, 0, 0.5], ["Fe", "1a", 0, 0, 0], ["Si", "2d", "1/3", "2/3", 0.5]], "relaxed_in": "r²SCAN", "starting_structure": "a guess, made by putting other elements into a known structure and scaling its cell"}, "values": {"filled_shells": {"Ti 3d": {"electrons_per_atom": 3.0, "centre_eV": -1.48, "lower_mark_eV": -3.7, "upper_mark_eV": -0.3}, "Fe 3d": {"electrons_per_atom": 7.0, "centre_eV": -1.93, "lower_mark_eV": -2.8, "upper_mark_eV": -0.8}, "Si 3p": {"electrons_per_atom": 3.2, "centre_eV": -3.06, "lower_mark_eV": -5.1, "upper_mark_eV": -1.3}}, "states_at_the_fermi_level_per_eV_per_atom": 0.79, "mean_states_per_eV_per_atom_in_ranges_from_the_fermi_level": {"−1.5 to 0 eV": 1.01, "−0.3 to 0 eV": 1.05, "0 to 0.3 eV": 0.63, "0 to 1.5 eV": 0.78}, "shares_at_the_fermi_level_percent": {"Ti 3d": 73, "Fe 3d": 10, "Si 3p": 4, "the rest": 13}, "states_at_the_fermi_level_per_eV_per_atom_of_its_element": {"Ti 3d": 0.87, "Fe 3d": 0.75, "Si 3p": 0.14}}, "ground_state": {"method": "r²SCAN", "program": "our DFT code", "energy_above_hull_meV_per_atom": 51, "magnetic_order": "antiferromagnetic"}, "notes_on_the_results": {"notes": ["Within 1.5 eV of the Fermi level the density of states, per eV and atom and averaged over about 0.1 eV, is highest (1.42) at −0.60 eV. It stays above half of that from −1.13 to +0.03 eV. Within 1.5 eV of the Fermi level it is lowest (0.50) at −1.20 eV.", "The remaining notes are on the crystal's structure and ground state.", "DFT often gives a metal weak moments that the real one lacks, so this one's may not be real."]}, "run_times": {"this_property": ["Our DFT code, r²SCAN single point with density of states (18 atoms, 7×7×7 k-mesh, 12×12×12 k-mesh for the density of states, spin-polarised): 5.9 min on 16 vCPUs (AMD EPYC)."]}}